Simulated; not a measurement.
{"formula": "Mg2SnBr6", "space_group": "P-31m", "property": "effective masses", "method": {"name": "r²SCAN+rVV10 without spin–orbit coupling or phonons, as the bare bands' conductivity masses, averaged over each edge's carriers at 300 K", "program": "The DFT code and BoltzTraP2 26.3.1", "known_error": "In our tests against HSE06 with spin–orbit coupling, r²SCAN's mean masses were 8% off for the electrons of 12 semiconductors and 13% off for the holes of nine, which were mostly too light."}, "notes": ["A carrier's mass is the harmonic mean over directions.", "The distance to the next band is the least at one k-point, among the states within 0.1 eV of the edge.", "Spin–orbit coupling on its heavy atoms can change the masses markedly.", "The remaining notes are on the crystal's structure and ground state.", "The gap of a halide in r²SCAN+rVV10 is typically 25 to 35% too narrow, by our tests."], "structure": {"cell": {"a": 6.93, "c": 6.344}, "sites": [["Mg", "2c", "1/3", "2/3", 0], ["Sn", "1a", 0, 0, 0], ["Br", "6k", 0.3642, 0, 0.243]], "relaxed_in": "r²SCAN+rVV10", "starting_structure": "a calculated one from the Alexandria database"}, "values": {"electron_mass_mₑ": 0.8, "electron_masses_by_direction_mₑ": {"in the ab plane": 0.54, "along c": 14}, "electron_density_of_states_mass_mₑ": 1.7, "effective_density_of_conduction_states_at_300_K_per_cm3": 5.5e+19, "conduction_bottom_at": "A", "distance_to_the_next_conduction_band_eV": 0.7, "hole_mass_mₑ": 1.6, "hole_masses_by_direction_mₑ": {"in the ab plane": 2.0, "along c": 1.2}, "hole_density_of_states_mass_mₑ": 2.0, "effective_density_of_valence_states_at_300_K_per_cm3": 6.9e+19, "valence_top_at": "A", "distance_to_the_next_valence_band_eV": 1.59}, "ground_state": {"method": "r²SCAN+rVV10", "program": "dft", "energy_above_hull_meV_per_atom": 35, "magnetic_order": "none"}, "run_times": {"this_property": ["r²SCAN+rVV10 single point with band energies, 2 runs (9 atoms, 4×4×4 k-mesh): 8 s (bands at 1 k-point) and 18 s (bands at 37 k-points) on 4 vCPUs (Intel Xeon).", "r²SCAN+rVV10 single point with band energies, 4 runs (9 atoms, 4×4×4 k-mesh): from 6 s (bands at 133 k-points) to 17 s (bands at 320 k-points) on 16 vCPUs (Intel Xeon), summing to 43 s.", "BoltzTraP2, band interpolation and Boltzmann transport (9 atoms, 4 bands, 242 irreducible k-points): 4 s on 4 vCPUs (AMD EPYC).", "Together these used 13 vCPU-minutes."]}}